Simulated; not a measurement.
{"formula": "TlS", "space_group": "I4/mcm", "property": "refractive index and optical absorption", "method": {"name": "r²SCAN+rVV10 by independent particles, moved to HSE06's gap, without excitons, local fields, phonons or spin–orbit coupling", "program": "dft", "known_error": "In our tests on 54 crystals with direct gaps over 1.2 eV, it missed the refractive index measured below the gap by 3% on average, while Abbe numbers were about a quarter too high, and absorption near the edge was often only half the measured."}, "notes": ["If p, d or f levels of Tl form a band edge, spin–orbit coupling mixes them, which can brighten a weak or forbidden transition, though not one that parity forbids, and can shrink the spread between polarisations.", "The onsets share the error of HSE06's gap. In our tests on 150 semiconductors to which it gave 1 to 4 eV, HSE06 missed the measured gap by 0.3 eV on average, and was up to about 1 eV too narrow in ionic ones.", "Coordinates of k are in the reciprocal axes of the conventional cell.", "The remaining notes are on the crystal's structure and ground state.", "Without spin–orbit coupling, a narrow gap in r²SCAN+rVV10 of a compound of Sb, Te, Hg or Tl can be too wide as well as too narrow."], "caution": "Some of these results are doubtful; see the notes after them.", "values": {"refractive_index_at_long_wavelengths": 2.96, "electronic_permittivity": 8.77, "refractive_index_at_589_nm": 3.62, "refractive_index_at_589_nm_by_polarisation": {"across c": 3.64, "along c": 3.6}, "birefringence_at_long_wavelengths": 0.199, "birefringence_at_589_nm": 0.034, "abbe_number": null, "onset_of_direct_absorption_at_1_per_μm_eV": 1.83, "onset_above_band_gap_eV": 0.76, "onset_of_direct_absorption_at_10_per_μm_eV": 2.34, "direct_absorption_at_589_nm_per_μm": 4.2, "efficiency_of_an_ideal_solar_cell_0.5_μm_thick_by_direct_absorption_percent": 12.9}, "structure": {"cell": {"a": 7.761, "c": 6.855}, "sites": [["Tl", "4a", 0, 0, 0.25], ["Tl", "4b", 0, 0.5, 0.25], ["S", "8h", 0.1745, 0.6745, 0]], "relaxed_in": "r²SCAN+rVV10", "starting_structure": "a measured one from the Crystallography Open Database"}, "ground_state": {"method": "r²SCAN+rVV10", "program": "dft", "energy_above_hull_meV_per_atom": 0, "magnetic_order": "none"}, "notes_on_the_results": {"notes": ["Every transition is moved up by 0.30 eV, which makes the least direct gap 1.48 eV, as in HSE06. The band gap in HSE06 is 1.07 eV, and without phonons nothing is absorbed between the two.", "The transition across r²SCAN+rVV10's least direct gap, at a point near k = (1, 0, 0.09), is forbidden or nearly so: its Kane energy 2|p|²/m is under 0.01 eV. The first transition at that point whose mean Kane energy is 1 eV or more lies 1.44 eV higher.", "Direct absorption that is under 1 per μm, but can still matter in a thick piece, begins at the least direct gap of 1.48 eV.", "Some polarisation reaches 1 per μm at 1.80 eV, and at 2.14 eV all of them do, a spread of 0.33 eV. By axis, it is first reached at 1.80 eV across c and 2.14 eV along c.", "Up to 8 eV, the mean ε₂, smoothed, has a peak of 16 at 3.3 eV.", "Light of 589 nm lies above the direct gap, so the index there is the real part of a complex one, which we haven't tested and which can change fast with the wavelength. The mean index rises by 0.1063 from 656 to 486 nm, for an Abbe number of 24.7, which doesn't count, since the crystal absorbs at or near those wavelengths.", "Sunlight (AM1.5G) offers 45.0 mA/cm² above the band gap of 1.07 eV, of which a film 500 nm thick on a mirror, with no reflection at its front, absorbs 18.7 by direct transitions. With only the radiative loss of a perfect absorber with that gap, a film's efficiency would be 12.9%. With so indirect a gap a real film also absorbs with a phonon's help, as silicon does, and could be far more efficient.", "Spin–orbit coupling, which is left out, narrows the least direct gap by 0.24 eV, and may move the onsets by as much. The absorption at 589 nm could then be much stronger."]}, "run_times": {"this_property": ["HSE06 single point with band energies (8 atoms, 5×5×5 k-mesh, bands at 5 k-points): 18 s on 16 vCPUs (AMD EPYC).", "r²SCAN+rVV10 single point with independent-particle optics, 2 runs (8 atoms, 192 k-points): 14 s (1 k-point for the optics, 13 empty bands) and 82 s (38 empty bands) on 4 vCPUs (AMD EPYC).", "Together these used 11 vCPU-minutes."]}}